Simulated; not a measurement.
{"formula": "Ti2Rh3Zn2", "space_group": "C2/m", "property": "Bader charges", "method": {"name": "r²SCAN, with Bader's analysis of the density", "program": "our DFT code", "known_error": "In our tests on over 100 crystals, our DFT code's and VASP's mean charges of an element differed by 0.01 e in the median, and by about 0.3 e at most, in perchlorates, where our DFT code's match a calculation with all the electrons."}, "notes": ["Sites are numbered by element in the order of the structure's list, and are given only where an element's atoms differ by 0.05 e or more.", "A Bader charge is not an oxidation state: in a salt it's usually smaller, and in an alloy it also counts how the atoms share the space.", "Our own script averages the atoms' charges, and gives any maximum of the density on a bond between two like atoms of a non-metal or metalloid to those atoms.", "Electrons between the atoms, as in an electride, count as an atom's unless the density has a maximum there."], "structure": {"cell": {"a": 7.375, "b": 4.341, "c": 7.036, "beta": 116.12}, "sites": [["Ti", "4i", 0.2676, 0, 0.8443], ["Rh", "2a", 0, 0, 0], ["Rh", "4i", 0.443, 0, 0.2563], ["Zn", "4i", 0.1664, 0, 0.4108]], "relaxed_in": "r²SCAN", "starting_structure": "a calculated one from the Alexandria database"}, "values": {"mean_charges_e": {"Ti": 1.5, "Rh": -1.06, "Zn": 0.08}, "charges_of_unlike_sites_e": {"Rh1": -0.99, "Rh2": -1.09}, "mean_basin_volumes_Å3": {"Ti": 9.3, "Rh": 18.6, "Zn": 13.3}}, "ground_state": {"method": "r²SCAN", "program": "our DFT code", "energy_above_hull_meV_per_atom": 88, "magnetic_order": "none"}, "run_times": {"this_property": ["Our DFT code, r²SCAN single point with Bader charges (7 atoms, 960 k-points): 20 s on 16 vCPUs (AMD EPYC)."]}}